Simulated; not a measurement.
{"series": "Exchange of X in SiCl3X with HF, in the gas", "what_changes": "the ligand X", "about": "These values are gathered from the members' own records, and the series may have further members that aren't given here. A pair of members is compared in the methods that have both. The methods disagree on it if two put it in opposite orders, each by more than any stated margin, and it's otherwise too close to tell if one is within that margin. Signs are counted likewise. A percentage is null where the mean size is within the margin. Agreement between methods doesn't show that they're right.", "quantities": [{"quantity": "the reaction's enthalpy at 298 K, in kJ/mol", "methods_and_checks": ["Single points, in Gaussian bases, on PBE0-D3(BJ) structures, with shared vibrational and spin–orbit terms. CCSD(T) is in a triple-zeta basis, with MP2's correction to quadruple zeta. A member may never have been made. The check that follows covers only the members that are marked as within it. On 30 measured exchange enthalpies (nearly all the mean, per ligand, of replacing all of a centre's halides, methyls or hydrides with HF or water), ωB97M-V is off by a mean of 5 kJ/mol (11%), and passes the marks that were set beforehand."], "members": [{"member": "SiHCl3 (X = H)", "note": "It's within the check.", "ωB97M-V": -125.9, "PBE0-D3(BJ)": -114.9, "r²SCAN-D4": -133.1, "ωB97M(2)": -124.5, "CCSD(T)": -126.4}, {"member": "SiMeCl3 (X = Me)", "note": "It's within the check.", "ωB97M-V": -119.9, "PBE0-D3(BJ)": -110.2, "r²SCAN-D4": -126.1, "ωB97M(2)": -120.2, "CCSD(T)": -122.6}, {"member": "Si(nPr)Cl3 (X = nPr, propyl)", "note": "It's within the check.", "ωB97M-V": -117.0, "PBE0-D3(BJ)": -107.2, "r²SCAN-D4": -123.8, "ωB97M(2)": -116.6, "CCSD(T)": -118.9}, {"member": "Si(SiCl3)Cl3 (X = SiCl3, trichlorosilyl)", "ωB97M-V": -144.7, "PBE0-D3(BJ)": -120.0, "r²SCAN-D4": -141.0, "ωB97M(2)": -143.9, "CCSD(T)": -143.5}, {"member": "SiCl4 (X = Cl)", "note": "It's within the check.", "ωB97M-V": -51.3, "PBE0-D3(BJ)": -42.9, "r²SCAN-D4": -54.0, "ωB97M(2)": -51.8, "CCSD(T)": -53.8}], "agreement": {"margin": 4.0, "all methods": {"on_each_member's_sign": {"agree": 5, "disagree": 0}, "on_each_pair's_order": {"agree": 8, "disagree": 0, "too_close_to_tell": 2}}, "PBE0-D3(BJ) against ωB97M-V": {"on_each_member's_sign": {"agree": 5, "disagree": 0}, "on_each_pair's_order": {"agree": 9, "disagree": 0, "too_close_to_tell": 1}, "mean_difference": 12.7, "mean_absolute_difference_as_percent_of_the_mean_size": 11.4, "mean_absolute_difference_in_changes_between_members_as_percent_of_their_mean_size": 17.3}, "r²SCAN-D4 against ωB97M-V": {"on_each_member's_sign": {"agree": 5, "disagree": 0}, "on_each_pair's_order": {"agree": 9, "disagree": 0, "too_close_to_tell": 1}, "mean_difference": -3.84, "mean_absolute_difference_as_percent_of_the_mean_size": 4.8, "mean_absolute_difference_in_changes_between_members_as_percent_of_their_mean_size": 13.2}, "ωB97M(2) against ωB97M-V": {"on_each_member's_sign": {"agree": 5, "disagree": 0}, "on_each_pair's_order": {"agree": 9, "disagree": 0, "too_close_to_tell": 1}, "mean_difference": 0.36, "mean_absolute_difference_as_percent_of_the_mean_size": 0.6, "mean_absolute_difference_in_changes_between_members_as_percent_of_their_mean_size": 2.5}, "CCSD(T) against ωB97M-V": {"on_each_member's_sign": {"agree": 5, "disagree": 0}, "on_each_pair's_order": {"agree": 8, "disagree": 0, "too_close_to_tell": 2}, "mean_difference": -1.28, "mean_absolute_difference_as_percent_of_the_mean_size": 1.6, "mean_absolute_difference_in_changes_between_members_as_percent_of_their_mean_size": 5.0}}}, {"quantity": "the saddle point's enthalpy over the separate reactants at 298 K, in kJ/mol", "methods_and_checks": ["Single points, in Gaussian bases, on PBE0-D3(BJ) structures, with shared vibrational and spin–orbit terms. CCSD(T) is in a triple-zeta basis, with MP2's correction to quadruple zeta. A member may never have been made. The check that follows covers only the members that are marked as within it. A check on 9 measured activation energies (of β-hydride elimination from alkyls of B, Al and Ga, and of the decay of SiH4, Si2H6 and GeH4) missed its marks, as only 5 gave a saddle in PBE0. With ωB97M-V added for such saddles, 9 of the same cases give one, and ωB97M-V is off by a mean of 10 kJ/mol (6.3%), and most on Si2H6, whose saddle lies under its products. Its changes between like molecules are 83% off, and too few are clear for a verdict. Any complex of the two reactants isn't calculated here. Where a Lewis acid meets a base such as NH3 or H2O, the barrier from their complex can be higher by 100 kJ/mol or more."], "members": [{"member": "SiHCl3 (X = H)", "ωB97M-V": 137.7, "PBE0-D3(BJ)": 132.7, "r²SCAN-D4": 120.1, "ωB97M(2)": 145.3, "CCSD(T)": 150.9}, {"member": "SiMeCl3 (X = Me)", "ωB97M-V": 165.6, "PBE0-D3(BJ)": 160.3, "r²SCAN-D4": 149.5, "ωB97M(2)": 175.0, "CCSD(T)": 179.9}, {"member": "Si(nPr)Cl3 (X = nPr, propyl)", "ωB97M-V": 165.2, "PBE0-D3(BJ)": 159.9, "r²SCAN-D4": 149.4, "ωB97M(2)": 175.0, "CCSD(T)": 179.7}, {"member": "Si(SiCl3)Cl3 (X = SiCl3, trichlorosilyl)", "ωB97M-V": 170.5, "PBE0-D3(BJ)": 167.2, "r²SCAN-D4": 152.1, "ωB97M(2)": 179.9, "CCSD(T)": 186.9}, {"member": "SiCl4 (X = Cl)", "ωB97M-V": 119.3, "PBE0-D3(BJ)": 116.2, "r²SCAN-D4": 104.3, "ωB97M(2)": 127.7, "CCSD(T)": 132.2}], "agreement": {"margin": 4.0, "all methods": {"on_each_member's_sign": {"agree": 5, "disagree": 0}, "on_each_pair's_order": {"agree": 7, "disagree": 0, "too_close_to_tell": 3}}, "PBE0-D3(BJ) against ωB97M-V": {"on_each_member's_sign": {"agree": 5, "disagree": 0}, "on_each_pair's_order": {"agree": 9, "disagree": 0, "too_close_to_tell": 1}, "mean_difference": -4.4, "mean_absolute_difference_as_percent_of_the_mean_size": 2.9, "mean_absolute_difference_in_changes_between_members_as_percent_of_their_mean_size": 4.9}, "r²SCAN-D4 against ωB97M-V": {"on_each_member's_sign": {"agree": 5, "disagree": 0}, "on_each_pair's_order": {"agree": 7, "disagree": 0, "too_close_to_tell": 3}, "mean_difference": -16.6, "mean_absolute_difference_as_percent_of_the_mean_size": 10.9, "mean_absolute_difference_in_changes_between_members_as_percent_of_their_mean_size": 6.6}, "ωB97M(2) against ωB97M-V": {"on_each_member's_sign": {"agree": 5, "disagree": 0}, "on_each_pair's_order": {"agree": 9, "disagree": 0, "too_close_to_tell": 1}, "mean_difference": 8.92, "mean_absolute_difference_as_percent_of_the_mean_size": 5.9, "mean_absolute_difference_in_changes_between_members_as_percent_of_their_mean_size": 4.1}, "CCSD(T) against ωB97M-V": {"on_each_member's_sign": {"agree": 5, "disagree": 0}, "on_each_pair's_order": {"agree": 9, "disagree": 0, "too_close_to_tell": 1}, "mean_difference": 14.3, "mean_absolute_difference_as_percent_of_the_mean_size": 9.4, "mean_absolute_difference_in_changes_between_members_as_percent_of_their_mean_size": 6.4}}}]}